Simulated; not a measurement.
{"formula": "Na2Tl3I3Br2", "space_group": "I4/mmm", "property": "refractive index and optical absorption", "method": {"name": "r²SCAN+rVV10 by independent particles, moved to HSE06's gap, without excitons, local fields, phonons or spin–orbit coupling", "program": "dft", "known_error": "In our tests on 54 crystals with direct gaps over 1.2 eV, it missed the refractive index measured below the gap by 3% on average, while Abbe numbers were about a quarter too high, and absorption near the edge was often only half the measured."}, "notes": ["If p, d or f levels of Tl and I form a band edge, spin–orbit coupling mixes them, which can brighten a weak or forbidden transition, though not one that parity forbids, and can shrink the spread between polarisations.", "The onsets share the error of HSE06's gap. In our tests on ten halides of Tl or Pb, HSE06 without spin–orbit coupling missed the measured gap by 0.3 eV on average, either way.", "In our tests on five halides of Tl or Pb, HSE06's gap with the coupling was 0.4 to 1.0 eV narrower than the measured one.", "Coordinates of k are in the reciprocal axes of the conventional cell.", "The remaining notes are on the crystal's structure and ground state.", "Without spin–orbit coupling, the gap in r²SCAN+rVV10 of a halide of Tl or Pb is typically about 10% too narrow.", "With spin–orbit coupling a gap in r²SCAN+rVV10 is usually too narrow, so it needn't be nearer the real one than the gap without."], "caution": "Some of these results are doubtful; see the notes after them.", "values": {"refractive_index_at_long_wavelengths": 2.09, "electronic_permittivity": 4.36, "refractive_index_at_589_nm": 2.22, "refractive_index_at_589_nm_by_polarisation": {"across c": 2.25, "along c": 2.15}, "birefringence_at_long_wavelengths": 0.058, "birefringence_at_589_nm": 0.094, "abbe_number": 11, "onset_of_direct_absorption_at_1_per_μm_eV": 3.04, "onset_above_band_gap_eV": 0.12, "onset_of_direct_absorption_at_10_per_μm_eV": 3.82, "direct_absorption_at_589_nm_per_μm": 0, "efficiency_of_an_ideal_solar_cell_0.5_μm_thick_by_direct_absorption_percent": 3.8}, "structure": {"cell": {"a": 5.011, "c": 31.318}, "sites": [["Na", "4d", 0, 0.5, 0.25], ["Tl", "2a", 0, 0, 0], ["Tl", "4e", 0, 0, 0.3927], ["I", "2b", 0, 0, 0.5], ["I", "4e", 0, 0, 0.1142], ["Br", "4e", 0, 0, 0.2877]], "relaxed_in": "r²SCAN+rVV10", "starting_structure": "a calculated one from the Alexandria database"}, "ground_state": {"method": "r²SCAN+rVV10", "program": "dft", "energy_above_hull_meV_per_atom": 104, "magnetic_order": "none"}, "notes_on_the_results": {"notes": ["Every transition is moved up by 0.36 eV, which makes the least direct gap 2.92 eV, as in HSE06. That is also its band gap.", "The transition across r²SCAN+rVV10's least direct gap, at the zone-boundary point k = (0.5, 0, 0.5), is forbidden or nearly so: its Kane energy 2|p|²/m is under 0.01 eV. The first transition at that point whose mean Kane energy is 1 eV or more lies 0.12 eV higher.", "Some polarisation reaches 1 per μm at 3.03 eV, and at 3.77 eV all of them do, a spread of 0.74 eV. By axis, it is first reached at 3.03 eV across c and 3.77 eV along c.", "Up to 10 eV, the mean ε₂, smoothed by 0.1 eV, has peaks of 9.2 at 4.8 eV and 3.2 at 8.7 eV.", "Sunlight (AM1.5G) offers 2.3 mA/cm² above the band gap of 2.92 eV, of which a film 500 nm thick on a mirror, with no reflection at its front, absorbs 1.6. With only the radiative loss of a perfect absorber with that gap, a film's efficiency would be 3.8%.", "Spin–orbit coupling, which is left out, narrows the least direct gap by 0.36 eV, and may move the onsets by as much. The Abbe number would be lower, with the edge so near to blue light. A solar cell's efficiency could be far from this one."]}, "run_times": {"this_property": ["HSE06 single point with band energies (10 atoms, 25 k-points, bands at 1 k-point): 19 s on 16 vCPUs (Intel Xeon).", "r²SCAN+rVV10 single point with independent-particle optics (10 atoms, 49 k-points, 127 bands, k·p interpolation between the k-points): 90 s on 4 vCPUs (Intel Xeon).", "r²SCAN+rVV10 single point with independent-particle optics (10 atoms, 49 k-points, 1 k-point for the optics, 26 empty bands): 48 s on 4 vCPUs (Intel Xeon).", "Together these used 14 vCPU-minutes."]}}